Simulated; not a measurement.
{"formula": "YCo4Si6", "space_group": "I-42m", "property": "relaxed structure and formation energy", "method": {"name": "r²SCAN", "program": "dft", "known_error": "On alloys and other crystals with few anions or none in our tests, it missed measured formation enthalpies by 0.05 eV per atom and volumes by 1.5% on average. Its competing phases and elements may have used any of our builds. Put on one zero, their energies agreed within 0.13 meV per atom in nine of ten, but about one magnetic run in fifty ended in another state."}, "notes": ["A learned potential took the relaxation's first steps, and DFT finished it. No distortion of lower symmetry was looked for, except any that an order of spins or orbitals brings, so the crystal may be unstable against one.", "The hull is built from a list of measured and predicted phases of these elements, in the same method. Most of those were relaxed by a learned potential and then loosely by DFT, which in a few left the potential's cell as it was.", "In our tests the cohesive energies of 22 transition metals missed by 0.4 eV per atom on average, and a compound carries its elements' errors in proportion.", "The states at the Fermi level are averaged over about 0.1 eV.", "A label such as Si1 counts that element's sites, in the structure's order.", "The formation energy is relative to hcp Y (ferromagnetic in r²SCAN, unlike the real metal; the moments lower that metal by about 40 meV per Y atom), ferromagnetic fcc Co (lower in r²SCAN than its usual form) and diamond Si.", "Our list of phases has no other structure of this formula, so none was compared.", "r²SCAN puts the magnetic metals Cr, Fe and Co too low in energy beside many of their compounds, so one that has been made can seem unstable, most of all where that element is among its competing phases. In our tests, the formation energies of CoSb, Co₂P, Zr₂Co, HfCo₂, FeGe, FeSi and Cr₃Si lay about 0.1 to 0.2 eV per atom above measured ones, but those of Pt's alloys with Cr or Fe (CrPt₃, FePt, FePt₃ and Fe₃Pt) lay about as far below."], "values": {"formation_energy_eV_per_atom": -0.463, "energy_above_hull_meV_per_atom": 106, "cohesive_energy_eV_per_atom": 5.1, "band_gap_eV": 0.0, "states_at_fermi_level_per_eV_per_atom": 0.42, "unenhanced_sommerfeld_coefficient_mJ_per_K2_per_mol_of_atoms": 1.0, "density_g_per_cm3": 5.47, "volume_Å3_per_atom": 13.6, "magnetic_order": "none", "dimensions_of_bonding": 3, "is_polar": false, "nearest_neighbours_Å": {"Co–Si": 2.18, "Y–Co": 2.89}, "neighbours": {"Y": "4 Co at 2.89 Å and 12 Si (4 at 2.97, 4 at 3.02 and 4 at 3.14 Å)", "Co": "6 Si at 2.18 to 2.36 Å, 2 Co at 2.55 Å and 1 Y at 2.89 Å", "Si1": "4 Co at 2.36 Å, 4 Si at 2.71 Å and 2 Y at 3.02 Å", "Si2": "4 Co (1 at 2.18, 2 at 2.30 and 1 at 2.31 Å), 3 Si (2 at 2.71 and 1 at 3.11 Å) and 2 Y at 2.97 and 3.14 Å"}, "lowest_mixture_of_other_formulas": [{"formula": "YCo3Si6", "space_group": "P-3m1", "share_of_atoms": 0.606, "formation_energy_eV_per_atom": -0.557, "structure_is_from": "our own calculations"}, {"formula": "CoSi", "space_group": "P2_13", "share_of_atoms": 0.242, "formation_energy_eV_per_atom": -0.479, "structure_is_from": "the Materials Project"}, {"formula": "YCo2Si2", "space_group": "I4/mmm", "share_of_atoms": 0.151, "formation_energy_eV_per_atom": -0.76, "structure_is_from": "the Materials Project"}], "energy_above_that_mixture_meV_per_atom": 106}, "structure": {"cell": {"a": 6.038, "c": 8.209}, "sites": [["Y", "2a", 0, 0, 0], ["Co", "8i", 0.1723, 0.1723, 0.4097], ["Si", "4c", 0, 0.5, 0], ["Si", "8i", 0.1821, 0.1821, 0.6914]], "relaxed_in": "r²SCAN", "before_relaxation": {"source": "a calculated one from the Open Quantum Materials Database", "space_group": "I-42m", "cell": {"a": 6.067, "c": 8.258}, "sites": [["Y", "2a", 0, 0, 0], ["Co", "8i", 0.1721, 0.1721, 0.4099], ["Si", "4c", 0, 0.5, 0], ["Si", "8i", 0.1825, 0.1825, 0.6922]]}}, "notes_on_the_results": {"notes": ["No lower state came from starting with parallel or opposed spins."]}, "run_times": {"relaxation_and_ground_state": ["The learned potential PET-OMat, first guess at the structure, which DFT may not use (11 atoms): 8 s on 4 vCPUs (AMD EPYC).", "r²SCAN single point, 9 runs: from 9 s (11 atoms, 192 k-points, light settings) to 43 s (22 atoms, 96 k-points, spin-polarised, light settings) on 4 vCPUs, summing to 3.2 min.", "r²SCAN single point, 2 runs (spin-polarised, light settings): 7 s (11 atoms, 192 k-points) and 17 s (22 atoms, 96 k-points) on 16 vCPUs (AMD EPYC).", "r²SCAN relaxation (11 atoms, 7×7×7 k-mesh, 6 steps): 8 s on 16 vCPUs (AMD EPYC).", "r²SCAN single point with band energies (11 atoms, 7×7×7 k-mesh, bands at 145 k-points): 12 s on 16 vCPUs (AMD EPYC).", "Together these used 25 vCPU-minutes."]}}